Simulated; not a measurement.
{"formula": "KHCO3", "space_group": "P2_1/c", "property": "one free layer's structure and bands, and the energy to peel it off the crystal", "method": {"name": "r²SCAN+rVV10, with HSE06 for the gap that is marked so", "program": "dft", "known_error": "In our tests its exfoliation energies lay within the wide scatter of measurements for three crystals and 35% under the one measurement for a fourth, the gaps of 11 monolayers were on average a fifth narrower than tunnelling spectra give on a substrate (which itself narrows them), and the ionisation energies of three dichalcogenides were within 0.15 eV of the usual values on a substrate, so that with the narrow gaps their affinities came out 0.4 to 0.6 eV too large, while wide-gap BN's ionisation energy was 1.5 eV too small. Those tests were all without HSE06."}, "notes": ["The layers touch through hydrogen atoms and may be held by hydrogen bonds, which hold none of the crystals in our tests.", "The layer's values leave out spin–orbit coupling.", "The shortest contact between the crystal's layers is H–O.", "The layer was relaxed with about 14 Å of vacuum between its images, keeping its symmetry, and wasn't tested for distortions or unstable vibrations. Its cell is converged to about 0.3% by its stress, with any steps made between relaxations in fixed cells.", "The space group and the ground state are the bulk crystal's, as are the sizes of the errors in the later notes, though their warnings about the method hold for the layer too.", "The remaining notes are on the crystal's structure and ground state.", "The gap in r²SCAN+rVV10 is typically 20 to 30% too narrow, by our tests."], "caution": "Some of these results are doubtful; see the notes after them.", "structure": {"free_layer": {"layer_group_in_its_standard_setting": "p2_111", "cell": {"a": 3.607, "b": 5.625, "gamma": 90.0}, "columns": ["element", "x", "y", "height_Å"], "atoms": [["K", 0.1294, 0.0103, -1.233], ["K", 0.8706, 0.5103, 1.233], ["H", 0.7325, 0.645, -3.397], ["H", 0.2675, 0.145, 3.397], ["C", 0.5216, 0.4922, -1.879], ["C", 0.4784, 0.9922, 1.879], ["O", 0.5984, 0.6982, -2.617], ["O", 0.634, 0.3017, -2.354], ["O", 0.3453, 0.5314, -0.824], ["O", 0.6546, 0.0314, 0.824], ["O", 0.366, 0.8017, 2.354], ["O", 0.4016, 0.1982, 2.617]], "relaxed_in": "r²SCAN+rVV10"}, "bulk_crystal": {"cell": {"a": 3.62, "b": 5.572, "c": 14.984, "beta": 105.48}, "sites": [["K", "4e", 0.0364, 0.0363, 0.166], ["H", "4e", 0.4818, 0.6948, 0.014], ["C", "4e", 0.3761, 0.5266, 0.1182], ["O", "4e", 0.2816, 0.5473, 0.1923], ["O", "4e", 0.4213, 0.7328, 0.0748], ["O", "4e", 0.4321, 0.1703, 0.5816]], "relaxed_in": "r²SCAN+rVV10", "starting_structure": "a measured one, of the deuterated compound, from the Crystallography Open Database"}}, "values": {"exfoliation_energy_meV_per_Å2": 50.2, "exfoliation_energy_meV_per_atom": 84, "exfoliation_energy_without_relaxing_the_layer_meV_per_Å2": 65.2, "layer_band_gap_eV": 5.35, "layer_gap_is_direct": true, "layer_valence_top_at": "Γ", "layer_conduction_bottom_at": "Γ", "layer_band_gap_hse06_eV": 6.17, "layer_ionisation_energy_eV": 5.99, "layer_electron_affinity_eV": 0.64, "layer_magnetic_order": "none", "layer_thickness_between_outermost_nuclei_Å": 6.79, "layer_strain_when_freed_percent": {"least": -0.4, "greatest": 0.9}, "layer_spacing_in_the_crystal_Å": 7.22, "shortest_contact_between_layers_Å": 1.55}, "ground_state": {"method": "r²SCAN+rVV10", "program": "dft", "energy_above_hull_meV_per_atom": 0, "magnetic_order": "none"}, "notes_on_the_results": {"notes": ["Where the edges lie is less sure than the gap, since other valleys may come close.", "In HSE06, by the DFT code, at the same positions and without spin–orbit coupling, the layer's gap is 6.17 eV, direct or nearly so. The crystal's gap in HSE06 is 7.20 eV.", "The lowest empty level lies so near the vacuum's that it may be a diffuse state, which spreads out from the layer's faces. Its depth, and so the gap and the affinity, can depend much on the functional."]}, "run_times": {"this_property": ["r²SCAN+rVV10 single point, 13 runs (24 atoms, 56 k-points): 6 to 11 s each on 16 vCPUs (AMD EPYC), summing to 1.8 min.", "r²SCAN+rVV10 single point, 2 runs (12 atoms, 28 k-points, cell with vacuum): 15 to 17 s each on 4 vCPUs (AMD EPYC).", "r²SCAN+rVV10 relaxation in a fixed cell, 7 runs: from 10 s (12 atoms, 28 k-points, cell with vacuum, 6 steps) to 19 s (24 atoms, 56 k-points, 10 steps) on 16 vCPUs (AMD EPYC), summing to 96 s.", "r²SCAN+rVV10 single point with band energies (12 atoms, 28 k-points, bands at 62 k-points, cell with vacuum): 12 s on 16 vCPUs (AMD EPYC).", "r²SCAN+rVV10 single point with band energies (12 atoms, 28 k-points, bands at 10 k-points, cell with vacuum): 20 s on 4 vCPUs (AMD EPYC).", "HSE06 single point with band energies (12 atoms, 18 k-points, bands at 1 k-point, cell with vacuum): 14 s on 16 vCPUs (AMD EPYC).", "HSE06 single point (24 atoms, 20 k-points): 13 s on 16 vCPUs (AMD EPYC).", "Together these used 68 vCPU-minutes."]}}